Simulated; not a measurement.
{"formula": "CaGeO3", "space_group": "I4_1/a", "property": "orbital make-up of the electronic states", "method": {"name": "r²SCAN, with Löwdin's projections of the states", "program": "our DFT code", "known_error": "In our tests on 61 crystals, our DFT code and VASP agreed within 0.05 eV on a centre and 1 point on a share nine times in ten, but another choice of orbitals often changes a share by 10 to 60% of itself, and typically moves a centre by 0.1 eV, or by 0.3 for an early metal's d and 0.7 for a metal's p."}, "notes": ["Our DFT code projects the states on free atoms' orbitals, made orthogonal by Löwdin's method, and our own script averages over energy, so counts and shares are approximate.", "A shell's centre is the mean energy of the middle 80% of its filled states, over all its element's atoms, and its marks are the means around their 10% and 90% points. Its count includes its share of the bonds, so a formally empty shell has one too.", "What a shell has below the lowest energy that is counted, as in the 2s bands of N, O and F, is left out, so its count can be short.", "Energies are from the valence-band top, and states are counted down to −12 eV, or −17 for Ge 4s. A shell may have gaps between its marks, so its centre is a mean and needn't be a level. Weight in a distant band can pull a mark far out, and the centre too.", "The shares of the highest filled and the lowest empty state are means over any states that are degenerate with them. Those within 0.3 eV can differ, since a flatter band nearby can outweigh that state.", "The empty d shell of Ca is projected on for the shares, and not for the counts.", "The d shell of Ca is wide enough to take in part of the neighbours' states, so its weight in the filled states can be too high.", "The remaining notes are on the crystal's structure and ground state.", "The measured crystal that matches it was made under high pressure, and may be only metastable at normal pressure.", "The gap in r²SCAN is typically 20 to 30% too narrow, by our tests."], "caution": "Some of these results are doubtful; see the notes after them.", "structure": {"origin_choice": 2, "cell": {"a": 12.519, "c": 12.363}, "sites": [["Ca", "8c", 0, 0, 0], ["Ca", "8e", 0, 0.25, 0.373], ["Ca", "16f", 0.1244, 0.0034, 0.2473], ["Ge", "4a", 0, 0.25, 0.125], ["Ge", "4b", 0, 0.25, 0.625], ["Ge", "8d", 0, 0, 0.5], ["Ge", "16f", 0.1266, 0.0148, 0.7429], ["O", "16f", 0.0305, 0.0666, 0.8292], ["O", "16f", 0.0406, 0.1468, 0.5346], ["O", "16f", 0.0423, 0.4569, 0.3606], ["O", "16f", 0.0677, 0.3332, 0.0331], ["O", "16f", 0.1391, 0.4739, 0.5563], ["O", "16f", 0.1717, 0.0384, 0.0503]], "relaxed_in": "r²SCAN", "starting_structure": "a measured one from the Crystallography Open Database"}, "values": {"filled_shells": {"Ge 4s": {"electrons_per_atom": 0.6, "centre_eV": -7.12, "lower_mark_eV": -9.4, "upper_mark_eV": -5.1}, "Ge 4p": {"electrons_per_atom": 1.0, "centre_eV": -3.98, "lower_mark_eV": -6.2, "upper_mark_eV": -2.3}, "O 2p": {"electrons_per_atom": 5.1, "centre_eV": -2.05, "lower_mark_eV": -5.2, "upper_mark_eV": -0.5}}, "shares_within_0.3_eV_of_the_valence_band_top_percent": {"O 2p": 95, "Ca 3d": 3, "the rest": 2}, "shares_within_0.3_eV_of_the_conduction_band_bottom_percent": {"Ge 4s": 35, "O 2p": 18, "Ca 3d": 3, "Ge 4p": 2, "the rest": 42}, "shares_of_the_highest_filled_state_percent": {"O 2p": 96, "Ca 3d": 2, "the rest": 1}, "shares_of_the_lowest_empty_state_percent": {"Ge 4s": 34, "O 2p": 14, "Ca 3d": 4, "Ge 4p": 2, "the rest": 46}}, "ground_state": {"method": "r²SCAN", "program": "our DFT code", "energy_above_hull_meV_per_atom": 0, "magnetic_order": "none"}, "notes_on_the_results": {"notes": ["The rest of the states lies in shells that aren't named, such as most elements' outer s, or in no orbital, as between the atoms. At the conduction-band bottom it is so large that the named shells are a poor description. Most metals' empty p shells aren't projected on, so their neighbours' counts and shares take in part of that weight."]}, "run_times": {"this_property": ["Our DFT code, r²SCAN single point with density of states, 2 runs (80 atoms, 3×3×3 k-mesh, 7×7×7 k-mesh for the density of states): 5.0 to 6.3 min each on 16 vCPUs (AMD EPYC).", "Of these, the runs added for the analysis of the shells (methods run: r²SCAN) used 1.7 vCPU-hours.", "Of these, the runs added for the analysis of the band edges (methods run: r²SCAN) used 80 vCPU-minutes.", "A calculation may also rest on runs that weren't added for it."]}}